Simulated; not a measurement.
{"formula": "Cu2HgGeS4", "space_group": "I-42m", "property": "point defect", "of": {"defect": "Cr on Cu's site"}, "method": {"name": "r²SCAN supercell at one k-point, searched from several starting structures in PBEsol, corrected for its size, and set against HSE06's band edges", "program": "VASP 6.6.1, with our DFT code for the band edges and the permittivity, and pydefect 0.10.1 for the correction", "known_error": "Twenty-nine levels of Ti to Cu, nearly all in tetrahedral semiconductors, were 0.2 eV from measured ones on average, but both in gaps of over 3.5 eV were 0.8 too high; formation energies were 0.5 eV off for Schottky and Frenkel pairs, nearly all in halides, and a like calculation of neutral oxygen vacancies was 0.8 eV off."}, "notes": ["Charges from +3 to −3 were calculated, in a supercell of 48 atoms whose images lie 10.2 Å apart. There, at one mean-value k-point, away from Γ, VASP relaxed 37 defect structures with PBEsol, and then, with r²SCAN, the best at each charge that the defect held. A relaxation stops, often at its first step in the second functional, once it is predicted to gain under 4 meV more in the first or 8 meV in the second, and that gain is counted. One that runs out of steps may have up to 50 meV left. The size correction (after Kumagai and Oba) uses a static permittivity of 12.3 to 15.0 by axis, from our DFT code's perturbation theory with r²SCAN. That functional gives this crystal a direct gap of only 0.31 eV, so the permittivity is a rough one, from a coarse k-mesh that avoids the points of high symmetry.", "Where Cr has a partly filled d or f shell, its levels are less sure, since r²SCAN misplaces such a shell.", "Only the nearest neighbours are listed, so longer bonds may be left out.", "The remaining notes are on the crystal's structure and ground state.", "The ground state's two gaps alone don't show whether spin–orbit coupling has inverted the bands.", "r²SCAN puts Cu's and Ag's filled d levels too high, so such a compound's gap is typically 0.6 to 1.1 eV too narrow, and can close."], "caution": "Some of these results are doubtful; see the notes after them.", "structure": {"cell": {"a": 5.507, "c": 10.492}, "sites": [["Cu", "4d", 0, 0.5, 0.25], ["Hg", "2a", 0, 0, 0], ["Ge", "2b", 0, 0, 0.5], ["S", "8i", 0.2251, 0.2251, 0.365]], "relaxed_in": "r²SCAN", "starting_structure": "a measured one from the Crystallography Open Database"}, "values": {"host_band_gap_eV": 1.08, "stable_charges": [1, 0], "transition_levels": [{"charges": "+1/0", "above_valence_band_eV": 0.93, "below_conduction_band_eV": 0.16}], "formation_energy_with_fermi_level_at_valence_band_top_eV": {"+1": 0.95, "0": 1.87}, "formation_energy_with_fermi_level_in_mid_gap_eV": 1.49, "growth_for_these_energies": {"favours_the_defect": "most", "chemical_potentials_from_elements_at_0_K_eV": {"Cr": -2.01, "Cu": -0.42}, "in_equilibrium_with": ["elemental Hg", "solid GeS₂ from the Materials Project", "solid Cu₅Ge₂S₇ (structure by analogy)", "solid HgCr₂S₄ from the Materials Project"]}, "unpaired_electrons": {"+1": 4, "0": 5}, "capture_of_a_carrier": {"charge_before": 0, "captures": "hole", "zero_phonon_line_eV": 0.93, "relaxation_energy_eV": 0.14, "mean_phonon_energy_meV": null, "huang_rhys_factor": null, "classical_barrier_to_nonradiative_capture_eV": null, "emission_peak_if_radiative_eV": 0.79, "emission_width_at_300_K_eV": 0.2}}, "ground_state": {"method": "r²SCAN", "program": "our DFT code", "energy_above_hull_meV_per_atom": 0, "magnetic_order": "none"}, "notes_on_the_results": {"notes": ["Aligned by the mean electrostatic potential, HSE06's valence-band top lies 0.62 eV below r²SCAN's, and its conduction-band bottom 0.14 eV above r²SCAN's, whose gap is 0.33 eV with the supercell's settings. These values leave out spin–orbit coupling, which narrows the ground state's gap by 0.03 eV. Unless it is said below, a deep level stays put while those edges move, so its depth changes by that edge's shift.", "At a charge of +1, with four unpaired electrons and 90% of the atoms' spin on one Cr, it has 4 S at 2.37 to 2.42 Å, where Cu had 4 S at 2.30 Å. At a charge of 0, with five unpaired electrons and 89% of the atoms' spin on one Cr, it has 4 S at 2.41 Å, where Cu had 4 S at 2.30 Å.", "At a charge of 0 the defect can capture a hole from the valence-band top, which frees 0.93 eV. The atoms then move, by 2.4 amu^½ Å in mass-weighted distance, and give 0.14 eV to phonons, so the emission peaks at 0.79 eV. Of that relaxation, 0.07 eV is the correction for the cell's size, mostly for the ions' polarisation beyond it. The motion and its forces are only those within the cell. They relax too little within the cell for the phonons' energy to be told from noise, but by a classical estimate the band is 0.20 eV wide at half its height at 300 K. As it came, that energy is 26 meV, for a Huang–Rhys factor of 5.2, which is only for information. The two states' parabolas cross 1.2 eV up, which is the classical barrier to capture without light. Any error in HSE06's gap passes into these energies. This isn't the light of a transition within Cr's own d or f shells, which wasn't calculated. With so little relaxation the barrier can't be told from noise either. In our tests in GaN, this method's emission peaks were 0.15 to 0.9 eV too low.", "These numbers aren't settled, and are only for information. With the Fermi level at the valence-band top, the formation energy came out at 1.20 eV at a charge of +3 and 1.24 eV at +2.", "With the Fermi level at the valence-band top, the formation energy is 4.58 eV at a charge of −1, 5.81 eV at −2 and 7.09 eV at −3. By these runs those charges are never stable, and in a larger cell the defect may not keep them."]}, "run_times": {"this_property": ["Our DFT code, HSE06 single point with band energies (8 atoms, 5×5×5 k-mesh, bands at 2 k-points): 45 s on 16 vCPUs (AMD EPYC).", "Our DFT code, r²SCAN single point with band energies (8 atoms, 147 k-points, bands at 4 k-points): 6 s on 4 vCPUs (AMD EPYC).", "Our DFT code, r²SCAN DFPT permittivity and Born charges with their ground state (8 atoms, 75 k-points): 5.3 min on 4 vCPUs (AMD EPYC).", "Our DFT code, r²SCAN DFPT Γ-point phonons with their ground state (8 atoms, 75 k-points): 6.4 min on 16 vCPUs (AMD EPYC).", "pydefect, finite-size charge corrections, 44 runs: 2 s each on 4 vCPUs (Intel Xeon), summing to 88 s.", "Its runs, timed or not, include those on the perfect crystal, and any on an element, but not those behind its hull of competing phases."]}}